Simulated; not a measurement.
{"material": "Pnma ZrGe(010) on Pm-3m FeRh(110)", "family": "joints between two conductors", "design": {"substrate": "FeRh", "film": "ZrGe", "fit": 1}, "method": "One abrupt interface between two stoichiometric slabs in vacuum, at 0 K, with the film strained to the substrate. Indices are on the axes of each space group's standard setting. Each crystal was relaxed beforehand in r²SCAN+rVV10 in VASP. The learned potential PET-MAD ranked its faces and endings, and with D3 chose the arrangement, and but for magnetic metals and some other magnets set the film's thinning and inner displacements and each slab's far face, which DFT holds as they are. r²SCAN+rVV10 in our DFT code (PAW, 480 eV, dipole correction) relaxed up to 6 Å on each side of the interface, and the same atoms of each slab alone, for up to three pairs of endings. The values are those of the pair with the highest work of separation less the cost of its two cuts, which is the potential's less what the bare slabs gain in DFT.", "check_against_measurements": {"summary": "The works were compared with published values for 30 pairs. The 6 pairs of solid elements, whose values rest on estimated surface energies, were 0.27 J/m² off (root mean square), but the 24 of a metal on a carbide, nitride or boride, mostly measured as liquid drops and then raised by 28% (the median by which the solid metals' calculated surface energies exceed their liquids' measured surface tensions), were 1.3 J/m² too high on average, and their differences hardly beat predicting none (1.15 against 1.26 J/m²). The work functions of 41 faces, nearly all of elements, were 0.31 eV off, and 0.11 eV too low on average. Works between other compounds, and the distance, are unchecked. About a fifth of the library was added after this comparison: most of its magnets, ordered alloys and semimetals, every crystal of over 24 atoms, and those with Pr, Nd or a noble gas.", "properties": {"work of separation": {"bar": "missed, with an error in a change of 1.18 J/m², against a bar of 0.45 and 1.44 for predicting no change", "least_change_taken_as_resolved": "1.45 J/m²"}, "contact potential": {"bar": "missed, with an error in a change of 0.41 eV, against a bar of 0.30 and 0.82 for predicting no change", "least_change_taken_as_resolved": "0.45 eV"}}}, "warnings": ["r²SCAN often makes a magnetic metal's moments too large, as it may FeRh's.", "Nothing tests how far the two crystals would react in time, or whether this interface could be grown. Other faces, endings or oxygen contents can give very different values."], "substrate": {"formula": "FeRh", "space_group": "Pm-3m", "lattice_lengths_A": [2.984, 2.984, 2.984], "face": "(110)", "cells_in_the_ending": 1, "outer_planes_before_relaxing": "FeRh, FeRh at 2.1 Å", "on_the_relaxed_bare_face": "each element's outermost atom lies at a depth of 0.0 Å for Fe and 0.2 Å for Rh", "bare_work_function_eV": 4.87}, "film": {"formula": "ZrGe", "space_group": "Pnma", "lattice_lengths_A": [7.081, 3.903, 5.399], "face": "(010)", "cells_in_the_ending": 1, "outer_planes_before_relaxing": "Zr₂Ge₂, Zr₂Ge₂ at 2.0 Å", "on_the_relaxed_bare_face": "each element's outermost atom lies at a depth of 0.0 Å for Ge and 0.3 Å for Zr", "note": "The lattice lengths are the unstrained crystal's, and the bare levels the strained film's.", "bare_work_function_eV": 3.56}, "fit": "1 cell of ZrGe(010) on 3 of FeRh(110), with [001] along [1-11], in 37.8 Å² and 60 atoms; the film is strained by +3.2% and −4.3% in the plane and +0.3% along its normal", "values": {"work_of_separation_J_per_m2": 3.26, "shortest_distance_across_A": 2.51, "contact_potential_eV": -1.31}, "standard_errors": {}, "definitions": {"work_of_separation_J_per_m2": "The energy to part the interface into two relaxed slabs, with the film still strained.", "shortest_distance_across_A": "The shortest distance between an atom of the substrate and one of the film.", "contact_potential_eV": "The film's work function less the substrate's, on the bare faces that join."}, "search": ["the learned potential PET-MAD, with D3's dispersion, relaxed 32 placings of 2 pairs of endings, and has a work of separation of 3.64 J/m² for this one", "FeRh ends, before relaxing and in one cell of its face, in FeRh, FeRh at 2.1 Å", "ZrGe ends, before relaxing and in one cell of its face, in Zr₂Ge₂, Zr₂Ge₂ at 2.0 Å", "the potential has no spin, and was given V in place of Fe", "in the search, magnetic FeRh kept its bulk's structure throughout"], "other_endings": ["in the same DFT with ZrGe ending in ZrGe, Zr₂Ge₂ at 2.0 Å (the cut goes through a plane of Zr₂Ge₂, and leaves it partly filled, with ZrGe), which ranks 1.12 J/m² behind: contact potential −1.16 eV and work of separation 2.35 J/m², with a bare work function of 3.71 eV for ZrGe and Ge–Fe nearest across (its joined cell's furthest atom, of Rh, moved 0.23 Å)"], "bonding": "shortest distance across 2.51 Å (Ge–Fe, the film's atom first); contacts within 1.17 times their covalent radii and 0.7 Å of both atoms' shortest: Ge–Fe 10.6 per nm² at 2.51–2.75 Å, Zr–Rh 7.9 per nm² at 2.61–3.01 Å, Ge–Rh 5.3 per nm² at 2.63–2.66 Å, Zr–Fe 10.6 per nm² at 2.76–3.08 Å", "magnetism": ["bulk FeRh is ferromagnetic, with 3.4 µB on Fe and 1.1 µB on Rh and 4.4 µB for each formula unit, which came lowest from 4 collinear starts in VASP's r²SCAN before it was relaxed, by 55 meV for each magnetic atom; longer and non-collinear orders weren't tried, and the real crystal's may differ", "in our DFT code's spheres, which differ from VASP's, its magnetic atoms nearest the interface have 3.2 to 3.4 µB on Fe, against 3.5 µB on Fe at the bare face; inside the slab they have 3.4 µB on Fe", "with spins started as in the bulk, the joined cell has 77.5 µB, and its parts 78.3"], "moments_of_the_structures_atoms_bohr_magnetons": [3.45, 1.03, 3.44, 1.09, 3.42, 1.09, 3.43, 1.1, 3.41, 1.06, 3.26, 0.92, 3.45, 1.02, 3.44, 1.09, 3.43, 1.1, 3.42, 1.1, 3.4, 1.08, 3.36, 0.81, 3.45, 1.02, 3.44, 1.09, 3.43, 1.09, 3.43, 1.1, 3.41, 1.08, 3.17, 0.81, -0.01, -0.02, 0.0, 0.0, -0.0, -0.0, 0.0, -0.0, 0.0, -0.0, 0.0, -0.0, -0.0, 0.0, -0.0, -0.0, 0.05, 0.04, -0.0, -0.0, -0.13, -0.06, -0.0, -0.01], "structure": {"cell_A": [[2.984, 4.221, 0.0], [-5.969, 4.221, 0.0], [0.0, 0.0, 35.84]], "symbols": "Fe Rh Fe Rh Fe Rh Fe Rh Fe Rh Fe Rh Fe Rh Fe Rh Fe Rh Fe Rh Fe Rh Fe Rh Fe Rh Fe Rh Fe Rh Fe Rh Fe Rh Fe Rh Zr Zr Ge Ge Zr Zr Ge Ge Zr Zr Ge Ge Zr Zr Ge Ge Zr Zr Ge Ge Zr Zr Ge Ge", "substrate_atoms": 36, "positions_from_the_learned_potential_A": [[-2.98, 6.33, 6.56], [-1.49, 4.22, 6.56], [-2.98, 4.22, 8.67], [-1.49, 6.33, 8.67], [-2.98, 6.33, 10.78], [-1.49, 4.22, 10.78], [-2.98, 4.22, 12.89], [-1.49, 6.33, 12.89], [-2.98, 6.33, 15.0], [-1.49, 4.22, 15.0], [-2.98, 4.22, 17.11], [-1.49, 6.33, 17.11], [-0.0, 2.11, 6.56], [-4.48, 4.22, 6.56], [0.0, 0.0, 8.67], [1.49, 2.11, 8.67], [-0.0, 2.11, 10.78], [-4.48, 4.22, 10.78], [0.0, 0.0, 12.89], [1.49, 2.11, 12.89], [-0.0, 2.11, 15.0], [-4.48, 4.22, 15.0], [0.0, 0.0, 17.11], [1.49, 2.11, 17.11], [-2.98, 2.11, 6.56], [1.49, 4.22, 6.56], [-0.0, 4.22, 8.67], [-1.49, 2.11, 8.67], [-2.98, 2.11, 10.78], [1.49, 4.22, 10.78], [-0.0, 4.22, 12.89], [-1.49, 2.11, 12.89], [-2.98, 2.11, 15.0], [1.49, 4.22, 15.0], [-0.0, 4.22, 17.11], [-1.49, 2.11, 17.11], [0.24, 0.77, 28.99], [-0.59, 5.94, 28.98], [0.84, 3.49, 29.28], [-2.95, 4.46, 29.28], [-1.23, 3.34, 27.22], [-3.5, 6.46, 27.21], [1.19, 4.93, 27.19], [-4.19, 3.65, 27.18], [0.19, 0.68, 25.25], [-0.51, 6.01, 25.25], [0.77, 3.29, 25.26], [-2.78, 4.59, 25.26], [-1.21, 3.33, 23.33], [-3.51, 6.46, 23.33], [1.19, 4.94, 23.31], [-4.23, 3.65, 23.32], [0.18, 0.64, 21.33], [-0.49, 6.01, 21.39], [0.76, 3.27, 21.35], [-2.81, 4.59, 21.44], [-1.28, 3.45, 19.5], [-3.48, 6.37, 19.49], [1.2, 4.91, 19.25], [-4.17, 3.6, 19.27]], "relaxed_positions_A": [[-2.98, 6.33, 6.56], [-1.49, 4.22, 6.56], [-2.98, 4.22, 8.67], [-1.49, 6.33, 8.67], [-2.98, 6.33, 10.78], [-1.49, 4.22, 10.78], [-3.0, 4.22, 12.9], [-1.49, 6.33, 12.88], [-2.95, 6.35, 15.0], [-1.5, 4.22, 15.0], [-2.99, 4.22, 17.16], [-1.52, 6.3, 17.1], [0.0, 2.11, 6.56], [-4.48, 4.22, 6.56], [0.0, 0.0, 8.67], [1.49, 2.11, 8.67], [0.0, 2.11, 10.78], [-4.48, 4.22, 10.78], [0.01, 0.0, 12.89], [1.5, 2.11, 12.88], [-0.02, 2.11, 14.95], [-4.49, 4.23, 15.03], [0.04, 0.06, 17.34], [1.49, 2.17, 16.96], [-2.98, 2.11, 6.56], [1.49, 4.22, 6.56], [0.0, 4.22, 8.67], [-1.49, 2.11, 8.67], [-2.98, 2.11, 10.78], [1.49, 4.22, 10.78], [0.0, 4.23, 12.89], [-1.5, 2.12, 12.88], [-3.0, 2.11, 14.99], [1.51, 4.22, 14.97], [0.03, 4.23, 17.1], [-1.48, 2.1, 17.01], [0.29, 0.69, 28.98], [-0.54, 5.85, 28.98], [0.89, 3.41, 29.27], [-2.9, 4.38, 29.27], [-1.18, 3.26, 27.21], [-3.45, 6.38, 27.21], [1.24, 4.85, 27.18], [-4.14, 3.57, 27.18], [0.24, 0.6, 25.25], [-0.46, 5.93, 25.25], [0.83, 3.2, 25.25], [-2.72, 4.51, 25.25], [-1.17, 3.29, 23.3], [-3.49, 6.38, 23.3], [1.26, 4.88, 23.28], [-4.18, 3.55, 23.3], [0.24, 0.54, 21.31], [-0.45, 5.92, 21.38], [0.8, 3.18, 21.31], [-2.77, 4.53, 21.39], [-1.22, 3.39, 19.41], [-3.49, 6.3, 19.38], [1.19, 4.9, 19.23], [-4.13, 3.5, 19.28]], "largest_force_eV_per_A": 0.046}, "notes_on_the_results": {"warnings": ["Real FeRh is ferromagnetic only above about 370 K, and an antiferromagnet below that (Barton et al., Sci. Rep. 7, 44397)."]}, "run_times": ["structure search with the learned potential PET-MAD and D3 (60 atoms): 113 s on 16 vCPUs (AMD EPYC).", "r²SCAN+rVV10 relaxation of a slab in our DFT code, 5 runs (24 to 60 atoms): 47 to 863 s each on 16 vCPUs (AMD EPYC, Intel Xeon).", "r²SCAN+rVV10 single point of a slab in our DFT code, 5 runs (24 to 60 atoms): 23 to 234 s each on 16 vCPUs (AMD EPYC, Intel Xeon)."]}